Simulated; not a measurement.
{"formula": "Ba3Au2P4", "space_group": "C2/m", "property": "optical response and colour of a metal", "method": {"name": "r²SCAN+rVV10", "program": "dft", "known_error": "In our tests on 21 metals, its reflectance near 633 nm missed the measured one by 4 percentage points in the median, but by 19 to 28 in copper, TiN and AuAl₂, and in an earlier test by 38 in VN."}, "notes": ["The spectrum is that of independent particles, without local fields or spin–orbit coupling. The free electrons' damping isn't calculated, but taken as 0.1 eV. The transitions between bands are smeared by 0.1 eV, and their lifetimes, which would smooth peaks and dips, are left out.", "A reflectance is a flat surface's at normal incidence, and the colour is that of its mirror reflection in daylight. They and ε are means over polarisations. The film is free-standing and has that mean ε, and the sunlight is AM1.5G. The sphere is far smaller than the wavelength, and a value for a range is a mean over photon energy. The dip is the lowest clear local minimum from 390 to 750 nm, and its place is only rough.", "r²SCAN+rVV10 puts the filled d bands of Au too high, so any transitions from them begin too low, in a true metal by some tenths of an eV.", "The lowest plasmon is taken as the first energy at which ε₁ rises through zero with an ε₂ under 2, or under 5 if that zero is sharp. The strongest peak of energy loss can lie far higher. Over 8 eV ε₁ often grazes zero, so the plasmon can be many eV wide, and another zero could have counted. Its energy hasn't been tested against measurement."], "structure": {"cell": {"a": 11.79, "b": 4.41, "c": 8.556, "beta": 93.83}, "sites": [["Ba", "2a", 0, 0, 0], ["Ba", "4i", 0.3349, 0, 0.3281], ["Au", "4i", 0.3891, 0, 0.7242], ["P", "4i", 0.0597, 0, 0.3999], ["P", "4i", 0.2759, 0, 0.9558]], "relaxed_in": "r²SCAN+rVV10", "starting_structure": "a calculated one from the Alexandria database"}, "values": {"unscreened_plasma_energy_of_free_electrons_eV": 2.59, "least_unscreened_plasma_energy_over_polarisations_eV": 1.28, "polarisation_of_plasmon_and_onset": "in the direction in which the crystal conducts best", "lowest_plasmon_eV": 11.99, "interband_onset_eV": null, "reflectance_percent": {"450 nm": 35, "550 nm": 38, "633 nm": 37, "650 nm": 37}, "permittivity_at_633_nm": {"ε1": 5.9, "ε2": 10}, "dip_in_reflectance": {"wavelength_nm": 410, "reflectance_percent": 33}, "interband_ε2": {"0.5 eV": 25, "0.75 eV": 16, "1 eV": 9.9, "1.25 eV": 11, "1.5 eV": 12, "2 eV": 10, "3 eV": 8.9, "5 eV": 6.6}, "colour_CIELAB": {"L*": 67, "a*": -2, "b*": 3, "C*": 4}, "sunlight_absorbed_by_an_opaque_piece_percent": 59, "daylight_through_a_10_nm_film_percent": 37, "width_of_hyperbolic_range_eV": 0.0, "absorption_of_a_small_sphere_in_water_um2_per_um3": {"400 to 700 nm": 15, "700 to 1350 nm": 6.7}, "mean_interband_ε2_from_800_to_2500_nm": 13}, "ground_state": {"method": "r²SCAN+rVV10", "program": "dft", "energy_above_hull_meV_per_atom": 88, "magnetic_order": "none"}, "notes_on_the_results": {"notes": ["The free electrons' plasma energy is 2.59 eV (3.4 along b, 2.7 at 34° from c and 1.3 at 37° from a). The plasmon is given for light polarised in the direction in which the crystal conducts best. That polarisation's ε₁ first rises through zero at 1.30 eV, but with an ε₂ of 12 that is too damped to count as a plasmon. The lowest zero that is sharp, or has little loss, is the plasmon at 11.99 eV.", "Up to 8 eV, the mean ε₂ of the transitions between bands has a local peak of 13 at 1.6 eV. For light polarised in the direction in which the crystal conducts best, the ε₂ of the transitions between bands is already over 1 at 0.3 eV, the lowest energy that is looked at, so no onset is given. A clear window, in which it stays under 1 just above the plasmon, is looked for only where the plasmon lies under 5 eV.", "At 633 nm, by axis, ε is 3.7 + 11i along b, 4.2 + 6.7i at 34° from a and 9.6 + 14i at 30° from c. Depending on the polarisation, the reflectance runs from 29 to 42%, a contrast of 13 points.", "The absorption of a small sphere of it in water has no strong, clear peak between 0.5 and 5 eV, but rises to 59 μm² per μm³ by 5 eV. The sphere's plasmon needs ε₁ near −3.5 and a small ε₂.", "From 3.56 eV to 6.78 eV, ε₁ is negative for one polarisation and positive for another, and that is the widest of several such stretches. But to count as hyperbolic it has to be larger in size than ε₂ in both, and no such range is 0.05 eV wide. Within that stretch it comes nearest at 5.04 eV, where ε is −1.8 + 6.2i along b and 4.7 + 6.8i at 35° from a."]}, "run_times": {"this_property": ["r²SCAN+rVV10 single point with independent-particle optics (9 atoms, 288 k-points, 144-point k-mesh for the optics, 122 bands, k·p interpolation between the k-points): 25 s on 16 vCPUs (AMD EPYC)."]}}